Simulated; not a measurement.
{"formula": "RbCuPdF5", "space_group": "Imma", "property": "magnetic ground state among collinear orders", "method": {"name": "r²SCAN+U (U = 3 eV on Cu)", "program": "dft", "known_error": "It can choose the wrong order, or give one to a crystal that really has none, and on three antiferromagnets of divalent Cu in our tests, r²SCAN with a U made the strongest coupling 1.3 to 1.9 times the measured one. Its competing phases and elements may have used one too. Put on one zero, their energies agreed within 0.13 meV per atom in nine of ten, but about one magnetic run in fifty ended in another state."}, "notes": ["The moments are spins alone, and a site's is that within a sphere whose radius is about 0.4 of its atom's shortest bond.", "In our tests on five chlorides and bromides, the gap in r²SCAN with a U was up to 1.5 eV too narrow. We have tested no fluoride, whose gap may be several eV too narrow.", "Where Cu is beyond divalent, the gap and the moments can be false: r²SCAN with a U gave both to LaCuO₃, whose films are paramagnetic metals (Wang et al., arXiv:2504.07369, 2025)."], "caution": "Some of these results are doubtful; see the notes after them.", "values": {"magnetic_order": "antiferromagnetic", "kind_of_order_is_decided_in_this_method": true, "net_moment_μB_per_formula_unit": 0.0, "site_moments_μB": {"Cu": [0.81, -0.81]}, "list_of_orders": [{"order": "the ground state's order (spins opposed in all of the Cu–Cu pairs at 3.62 Å, all at 6.27 Å and none at 6.33 Å)", "energy_meV_per_magnetic_atom": -18.9}, {"order": "spins opposed in all of the Cu–Cu pairs at 3.62 Å, half at 6.27 Å and all at 6.33 Å", "energy_meV_per_magnetic_atom": -18.8}, {"order": "spins opposed in all of the Cu–Cu pairs at 3.62 Å, none at 6.27 Å and none at 6.33 Å", "energy_meV_per_magnetic_atom": -18.7}, {"order": "spins opposed in half of the Cu–Cu pairs at 3.62 Å, half at 6.27 Å and all at 6.33 Å", "energy_meV_per_magnetic_atom": -9.3}, {"order": "parallel spins", "energy_meV_per_magnetic_atom": 0}]}, "structure": {"cell": {"a": 6.327, "b": 7.243, "c": 10.837}, "sites": [["Rb", "4e", 0, 0.25, 0.5829], ["Cu", "4a", 0, 0, 0], ["Pd", "4c", 0.25, 0.25, 0.25], ["F", "4e", 0, 0.25, 0.9416], ["F", "16j", 0.2457, 0.0587, 0.1205]], "relaxed_in": "r²SCAN+U (U = 3 eV on Cu)", "starting_structure": "a calculated one from the Materials Cloud three-dimensional crystals database, as copied in the data set Massive Atomic Diversity"}, "ground_state": {"method": "r²SCAN+U", "program": "dft", "energy_above_hull_meV_per_atom": 14}, "notes_on_the_results": {"notes": ["By their coarse meshes of k-points, the list's energies can be several meV off.", "Spins are opposed in all of the Cu–Cu pairs at 3.62 Å. The spins form alternating (011) layers, 3.0 Å apart. The pairs that F bridges at over 140° are Cu–F–Cu at 3.62 Å (141°), all opposed.", "This is the lowest state found from 14 collinear starts. The list's distances and energies, per Cu, are from rougher runs with fewer k-points, on the structure relaxed from parallel spins. With the full k-points, and relaxed only where that promised a gain, this state lies 18.8 meV per Cu below parallel spins. Relaxing this order promised next to no gain, so its structure is the one to which the parallel start relaxed. The list leaves out further states, from −9.2 up.", "The electrons with a U may settle in several states, and this is the lowest that a search found in this cell."]}}